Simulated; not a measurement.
{"formula": "Ga2SeS", "space_group": "P-3m1", "property": "orbital make-up of the electronic states", "method": {"name": "r²SCAN+rVV10, with Löwdin's projections of the states", "program": "our DFT code", "known_error": "In our tests on 61 crystals, our DFT code and VASP agreed within 0.05 eV on a centre and 1 point on a share nine times in ten, but another choice of orbitals often changes a share by 10 to 60% of itself, and typically moves a centre by 0.1 eV, or by 0.3 for an early metal's d and 0.7 for a metal's p."}, "notes": ["Our DFT code projects the states on free atoms' orbitals, made orthogonal by Löwdin's method, and our own script averages over energy, so counts and shares are approximate.", "A shell's centre is the mean energy of the middle 80% of its filled states, over all its element's atoms, and its marks are the means around their 10% and 90% points. Its count includes its share of the bonds, so a formally empty shell has one too.", "Energies are from the valence-band top, and states are counted down to −17 eV. A shell may have gaps between its marks, so its centre is a mean and needn't be a level. Weight in a distant band can pull a mark far out, and the centre too.", "The shares of the highest filled and the lowest empty state are means over any states that are degenerate with them. Those within 0.3 eV can differ, since a flatter band nearby can outweigh that state.", "The rest of the states lies in shells that aren't named, such as most elements' outer s, or in no orbital, as between the atoms.", "These states are calculated without spin–orbit coupling, which would split Se 4p.", "The remaining notes are on the crystal's structure and ground state.", "The gap in r²SCAN+rVV10 is typically 20 to 30% too narrow, by our tests."], "values": {"filled_shells": {"Ga 4s": {"electrons_per_atom": 1.1, "centre_eV": -6.89, "lower_mark_eV": -12.6, "upper_mark_eV": -2.8}, "Ga 4p": {"electrons_per_atom": 1.8, "centre_eV": null, "lower_mark_eV": null, "upper_mark_eV": -1.6}, "Se 4p": {"electrons_per_atom": 4.4, "centre_eV": -3.12, "lower_mark_eV": -6.5, "upper_mark_eV": -1.3}, "S 3p": {"electrons_per_atom": 4.5, "centre_eV": -3.54, "lower_mark_eV": -6.7, "upper_mark_eV": -1.7}}, "shares_within_0.3_eV_of_the_valence_band_top_percent": {"S 3p": 39, "Se 4p": 33, "Ga 4p": 18, "Ga 4s": 6, "the rest": 3}, "shares_within_0.3_eV_of_the_conduction_band_bottom_percent": {"Ga 4p": 43, "Ga 4s": 15, "S 3p": 13, "Se 4p": 11, "the rest": 18}, "shares_of_the_highest_filled_state_percent": {"S 3p": 42, "Se 4p": 33, "Ga 4p": 16, "Ga 4s": 6, "the rest": 3}, "shares_of_the_lowest_empty_state_percent": {"Ga 4p": 50, "S 3p": 12, "Se 4p": 11, "Ga 4s": 6, "the rest": 21}}, "structure": {"cell": {"a": 3.668, "c": 15.828}, "sites": [["Ga", "2d", "1/3", "2/3", 0.1655], ["Ga", "2d", "1/3", "2/3", 0.3193], ["Se", "2d", "1/3", "2/3", 0.6051], ["S", "2d", "1/3", "2/3", 0.8996]], "relaxed_in": "r²SCAN+rVV10", "starting_structure": "a calculated one from the Materials Project"}, "ground_state": {"method": "r²SCAN+rVV10", "program": "our DFT code", "energy_above_hull_meV_per_atom": 11, "magnetic_order": "none"}, "notes_on_the_results": {"notes": ["Part of Ga 4p lies far down, among the s bands, which pull its lower mark down to −13.6 eV, and can pull its centre too, which comes out at −5.12 eV, so neither is given as a value."]}, "run_times": {"this_property": ["Our DFT code, r²SCAN+rVV10 single point with density of states (8 atoms, 192 k-points, 1,156-point k-mesh for the density of states): 13 s on 16 vCPUs (AMD EPYC)."]}}